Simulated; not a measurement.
{"formula": "Ti3Al0.75Si0.25C2", "space_group": "P6_3/mmc", "property": "random alloy", "of": {"alloy": "Ti3Al1-xSixC2", "x": 0.25}, "method": {"name": "r²SCAN on a special quasirandom cell of 96 atoms, at 0 K and without the entropy of mixing", "program": "The DFT code, and icet 4.0 for the arrangement", "known_error": "We have no test on such alloys, and in our tests on eight alloys of two metals, the mixing energy missed the measured or fitted one by 17 meV per atom on average, and by 48 in Cu–Au."}, "notes": ["In our tests two codes' mixing energies differed by up to 1.3 meV per atom, which here would be 0.04 eV in the interaction parameter.", "Neither end member was found to have moments, and the cell was calculated without spin.", "The cell holds only 4 Si atoms, so it is a rough stand-in for a random alloy.", "The distances are means over each shared site's 12 nearest atoms.", "Our list of phases has no other structure of this formula, so none was compared."], "structure": {"cell": {"a": 3.069, "c": 18.368}, "sites": [["Ti", "2a", 0, 0, 0], ["Ti", "4f", "1/3", "2/3", 0.129], [{"Al": 0.75, "Si": 0.25}, "2b", 0, 0, 0.25], ["C", "4f", "1/3", "2/3", 0.5703]], "relaxed_in": "r²SCAN", "starting_structure": "one between the relaxed Ti3AlC2 and Ti3SiC2, both begun in the structure of Ti3AlC2, which is a calculated one from the Materials Project"}, "values": {"mixing_energy_meV_per_atom": -0.3, "interaction_parameter_eV_per_shared_site": -0.011, "formation_energy_eV_per_atom": -0.895, "density_g_per_cm3": 4.32, "volume_Å3_per_atom": 12.48, "volume_above_vegards_law_percent": -0.1, "mean_nearest_neighbour_distances_Å": {"Ti–Al": 2.85, "Ti–Si": 2.81, "Al–Al": 3.06, "Al–Si": 3.07, "Si–Si": 3.21}}, "ground_state": {"method": "r²SCAN", "program": "dft", "energy_above_hull_meV_per_atom": 0}, "notes_on_the_results": {"notes": ["The mixing energy takes the end members on the cell's own k-points, and would be −0.2 meV per atom with them on their usual meshes. In our tests on small cells of metals, the k-points left errors of up to 4 meV per atom in the mixing energy.", "The structure is the supercell's average, in Ti3AlC2's symmetry, and the atoms lie up to 0.11 Å from its sites. A learned potential took the relaxation's first steps, and DFT finished it.", "The formation energy is relative to ω-Ti (lower in r²SCAN than its usual form), fcc Al, diamond Si and graphite."]}, "run_times": {"this_property": ["r²SCAN single point, 13 runs (12 atoms): from 8 s (288 k-points, light settings) to 20 s (576 k-points) on 4 vCPUs, summing to 3.0 min.", "r²SCAN single point (96 atoms, 72 k-points): 3.0 min on 16 vCPUs (AMD EPYC).", "r²SCAN relaxation, 3 runs: from 5 s (12 atoms, 288 k-points, 5 steps) to 4.3 min (96 atoms, 50 k-points, 4 steps) on 16 vCPUs (AMD EPYC), summing to 4.5 min.", "r²SCAN relaxation (12 atoms, 162 k-points, 5 steps): 14 s on 4 vCPUs (AMD EPYC).", "r²SCAN single point with band energies, 2 runs (12 atoms, 507 k-points, bands at 153 k-points): 7 to 8 s each on 16 vCPUs (AMD EPYC).", "The learned potential PET-MAD, first guess at the structure, which DFT may not use (12 atoms): 11 s on 4 vCPUs (AMD EPYC).", "The learned potential PET-MAD, relaxations of the shaken end members, with the choice of their supercell (96 atoms): 55 s on 4 vCPUs (AMD EPYC).", "icet and the learned potential PET-MAD, search for a special quasirandom structure, and its relaxation to start DFT from (96 atoms): 44 s on 4 vCPUs (AMD EPYC).", "Together these used 2.4 vCPU-hours.", "Its runs, timed or not, include those on its pure end members."]}}